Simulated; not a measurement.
{"formula": "Bi2IrS4Br", "space_group": "C2/m", "property": "band gap", "method": {"name": "HSE06, without phonons or spin–orbit coupling, but for the values that name the coupling", "program": "dft", "known_error": "In our tests on nine compounds of Pd, Pt or Ir without moments, none an oxide, fluoride or chloride, HSE06 missed the measured gap by 0.3 eV on average, either way."}, "notes": ["In our tests on eight semiconductors of Ru or Ir, HSE06's gaps were 0.3 eV wider than measured on average, and r²SCAN's were the nearer in six.", "HSE06's band edges were sought on its k-mesh, at points where the ground state's bands lie at or near their edges, and where its own levels pointed to a narrower gap. So a place that symmetry doesn't fix is usually taken from those bands, and is only rough.", "The change that spin–orbit coupling makes to the gap is from HSE06 made self-consistent with it.", "Coordinates of k are in the reciprocal axes of the conventional cell."], "values": {"band_gap_eV": 1.45, "gap_type": "indirect", "valence_top_at": "zone-boundary point k = (1, 0, −0.5)", "conduction_bottom_at": "Γ", "least_direct_gap_eV": 2.2, "least_direct_gap_at": "near k = (0.53, 0.15, −0.42)", "band_gap_with_spin_orbit_eV": 1.33, "least_direct_gap_with_spin_orbit_eV": 1.75}, "structure": {"cell": {"a": 11.306, "b": 3.752, "c": 10.098, "beta": 115.67}, "sites": [["Bi", "4i", 0.184, 0, 0.7606], ["Ir", "2a", 0, 0, 0], ["S", "4i", 0.1555, 0, 0.2525], ["S", "4i", 0.3833, 0, 0.0343], ["Br", "2d", 0, 0.5, 0.5]], "relaxed_in": "r²SCAN+rVV10", "starting_structure": "a calculated one from the Open Quantum Materials Database"}, "ground_state": {"method": "r²SCAN+rVV10", "program": "dft", "energy_above_hull_meV_per_atom": 57, "band_gap_eV": 0.86, "band_gap_with_spin_orbit_eV": 0.79, "magnetic_order": "none"}, "run_times": {"this_property": ["HSE06 single point with band energies, 2 runs (8 atoms): 11 s (25 k-points, bands at 2 k-points) and 27 s (100 k-points, bands at 8 k-points) on 16 vCPUs (Intel Xeon).", "HSE06+SOC single point with band energies (8 atoms, 25 k-points, bands at 2 k-points): 40 s on 16 vCPUs (AMD EPYC).", "Together these used 21 vCPU-minutes."]}}